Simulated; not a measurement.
{"formula": "Al11O15N", "space_group": "P1", "property": "point defect", "of": {"defect": "C on O's site", "site": ["O", "1a", 0.7754, 0.7425, 0.9853]}, "method": {"name": "HSE06 supercell at one k-point, with the atoms held where r²SCAN left them after a search in PBEsol, and corrected for its size", "program": "VASP 6.6.1, with our DFT code for the band gap and the permittivities, and pydefect 0.10.1 for the correction"}, "notes": ["Charges from +4 to −2 were calculated, in a supercell of 108 atoms whose images lie 11.1 Å apart. There, at one mean-value k-point, away from Γ, VASP relaxed 24 defect structures with PBEsol, and then, with r²SCAN, the best at each charge that the defect held. A relaxation stops, often at its first step in the second functional, once it is predicted to gain under 4 meV more in the first or 8 meV in the second, and that gain is counted. One that runs out of steps may have up to 50 meV left. The size correction (after Kumagai and Oba) uses a static permittivity of 8.5 to 9.1 by axis. Of three sites it is on the one that is lowest at a charge of −2, by 0.38 and 1.53 eV in PBEsol. Its other charges were started only there, and on another site its levels may differ. Of the 15 sites that O has, only three were calculated.", "But for a few atoms, the crystal's cell is nearly 2 copies of a smaller one. The smaller cell's bands and phonon branches are folded into this one's zone, so a gap may be direct, or a state or mode lie at Γ, only by that folding.", "The remaining notes are on the crystal's structure and ground state.", "The gap in r²SCAN is typically 20 to 30% too narrow, by our tests."], "caution": "Some of these results are doubtful; see the notes after them.", "values": {"host_band_gap_eV": 5.96, "stable_charges": null, "transition_levels": [{"charges": "+4/+1", "above_valence_band_eV": null, "below_conduction_band_eV": null}, {"charges": "+1/0", "above_valence_band_eV": 2.21, "below_conduction_band_eV": 3.75}, {"charges": "0/-1", "above_valence_band_eV": 2.64, "below_conduction_band_eV": 3.32}, {"charges": "-1/-2", "above_valence_band_eV": 3.59, "below_conduction_band_eV": 2.36}]}, "structure": {"cell": {"a": 5.58, "b": 5.642, "c": 7.872, "alpha": 89.85, "beta": 88.84, "gamma": 89.77}, "sites": [["Al", "1a", 0, 0, 0], ["Al", "1a", 0.0009, 0.4875, 0.0002], ["Al", "1a", 0.0145, 0.2455, 0.6168], ["Al", "1a", 0.0311, 0.7396, 0.3555], ["Al", "1a", 0.2668, 0.2421, 0.2382], ["Al", "1a", 0.2721, 0.7498, 0.7372], ["Al", "1a", 0.5007, 0.745, 0.1191], ["Al", "1a", 0.5196, 0.236, 0.8568], ["Al", "1a", 0.5343, 0.002, 0.4844], ["Al", "1a", 0.5328, 0.4884, 0.4743], ["Al", "1a", 0.7596, 0.7499, 0.738], ["O", "1a", 0.0163, 0.9745, 0.7453], ["O", "1a", 0.0171, 0.5157, 0.7461], ["O", "1a", 0.035, 0.4869, 0.2278], ["O", "1a", 0.0365, 0.9951, 0.2283], ["O", "1a", 0.242, 0.7405, 0.978], ["O", "1a", 0.2484, 0.2436, 0.9927], ["O", "1a", 0.2812, 0.2465, 0.4818], ["O", "1a", 0.283, 0.7342, 0.4968], ["O", "1a", 0.497, 0.4889, 0.245], ["O", "1a", 0.4975, 0.9958, 0.2508], ["O", "1a", 0.5161, 0.5079, 0.7297], ["O", "1a", 0.7531, 0.2488, 0.4987], ["O", "1a", 0.7619, 0.7383, 0.4896], ["O", "1a", 0.7754, 0.7425, 0.9853], ["O", "1a", 0.7877, 0.2458, 0.972], ["N", "1a", 0.5149, 0.9737, 0.727]], "relaxed_in": "r²SCAN", "starting_structure": "a calculated one from the Materials Project"}, "ground_state": {"method": "r²SCAN", "program": "our DFT code", "energy_above_hull_meV_per_atom": 53, "magnetic_order": "none"}, "notes_on_the_results": {"notes": ["VASP then ran HSE06 on seven of the defect's structures and on the perfect cell, with the atoms held. Those are the states that were stable in r²SCAN or might become so, and the hybrid hasn't tested any other charge. The valence-band top is the perfect cell's highest level, moved by r²SCAN's step from its k-point to the true top, and the gap of 6.0 eV is HSE06's by our DFT code.", "The study in r²SCAN has these doubts. The closed shell at a charge of +2 came out unstable beside a stable open one, from whose structure it wasn't started. So a lower form or spin of it may have been missed, and its energy and levels aren't settled. The hybrid ran only on its structures, so a level beside a charge of +2 isn't settled here either.", "As the Fermi level rises through the gap, the defect's charge seems to go from +4 to +1, then 0, then −1, then −2. (+4/+1) isn't settled, and came out 1.61 eV above the valence-band top and 4.34 eV below the conduction-band bottom. It takes more than one electron at once (negative U), and there the charge +3 lies 0.77 eV higher and +2 lies 0.46 eV higher. (+1/0) lies 2.21 eV above the valence-band top and 3.75 eV below the conduction-band bottom. (0/−1) lies 2.64 eV above the valence-band top and 3.32 eV below the conduction-band bottom. (−1/−2) lies 3.59 eV above the valence-band top and 2.36 eV below the conduction-band bottom.", "Counting from the valence-band top, the study from r²SCAN's energies, in the same gap, has (+4/+1) at 1.56 eV; (+1/0) at 2.33 eV; (0/−1) at 2.55 eV; (−1/−2) at 3.82 eV. Not all of that study's levels are settled.", "At a charge of −2, it has 4 Al at 1.81 to 1.88 Å, where O had 4 Al at 1.84 to 1.95 Å. At a charge of −1, with one unpaired electron and 57% of the atoms' spin on one C, it has 4 Al at 1.85 to 1.97 Å, where O had 4 Al at 1.84 to 1.95 Å. At a charge of 0, it has 1 N at 1.81 Å and 4 Al at 1.88 to 2.17 Å, where O had 4 Al at 1.84 to 1.95 Å, and lies 0.5 Å off the site. At a charge of +1, with one unpaired electron and 65% of the atoms' spin on one C, it has 1 N at 1.57 Å and 2 Al at 1.91 to 1.96 Å, where O had 4 Al at 1.84 to 1.95 Å (of which 2 Al are now 2.13 to 2.51 Å away), and lies 0.7 Å off the site. At a charge of +4, it has 1 O at 1.31 Å, 1 N at 1.38 Å and 1 Al at 1.96 Å, where O had 4 Al at 1.84 to 1.95 Å (of which 3 Al are now 2.25 to 3.21 Å away), and lies 1.2 Å off the site, and one Al atom has moved 2.5 Å off its site.", "No charge more positive than +4 was calculated, though it may reach one, so a level may be missing. Only the nearest neighbours are listed, so longer bonds may be left out.", "HSE06 often makes so wide a gap too narrow, by a few tenths of an eV or, in the widest, by over 2 eV, so levels may lie further from one edge or both than is given, and one just inside the true gap may be missed."], "on_the_method": {"known_error": "Only two deep acceptors' levels were checked, which were 0.06 and 0.13 eV deeper than measured."}}, "run_times": {"this_property": ["Our DFT code, r²SCAN single point (27 atoms, 36 k-points): 31 s on 4 vCPUs (Intel Xeon Platinum 8375C).", "Our DFT code, HSE06 single point with band energies (27 atoms, 24 k-points, bands at 1 k-point): 1.7 min on 16 vCPUs (AMD EPYC).", "Our DFT code, r²SCAN single point with band energies (27 atoms, 72 k-points, bands at 4 k-points): 13 s on 16 vCPUs (AMD EPYC).", "Our DFT code, r²SCAN DFPT Γ-point phonons, permittivity and Born charges with their ground state (27 atoms, 36 k-points, further k-points of its own for the field's response): 62 s on 16 vCPUs (AMD EPYC).", "pydefect, finite-size charge corrections, 34 runs: 2 to 4 s each on 4 vCPUs, summing to 80 s.", "Its runs, timed or not, include those on the perfect crystal, and the semilocal search for the defect's structures."]}}